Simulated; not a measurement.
{"material": "Im-3m Mo(110) on P6₃/mmc Dy(0001)", "family": "joints between two conductors", "design": {"substrate": "Dy", "film": "Mo", "fit": 1}, "method": "One abrupt interface between two stoichiometric slabs in vacuum, at 0 K, with the film strained to the substrate. Indices are on the axes of each space group's standard setting. Each crystal was relaxed beforehand in r²SCAN+rVV10 in VASP. The learned potential PET-MAD ranked its faces and endings, and with D3 chose the arrangement, and but for magnetic metals and some other magnets set the film's thinning and inner displacements and each slab's far face, which DFT holds as they are. r²SCAN+rVV10 in our DFT code (PAW, 480 eV, dipole correction) relaxed up to 6 Å on each side of the interface, and the same atoms of each slab alone, for up to three pairs of endings. The values are those of the pair with the highest work of separation less the cost of its two cuts, which is the potential's less what the bare slabs gain in DFT.", "check_against_measurements": {"summary": "The works were compared with published values for 30 pairs. The 6 pairs of solid elements, whose values rest on estimated surface energies, were 0.27 J/m² off (root mean square), but the 24 of a metal on a carbide, nitride or boride, mostly measured as liquid drops and then raised by 28% (the median by which the solid metals' calculated surface energies exceed their liquids' measured surface tensions), were 1.3 J/m² too high on average, and their differences hardly beat predicting none (1.15 against 1.26 J/m²). The work functions of 41 faces, nearly all of elements, were 0.31 eV off, and 0.11 eV too low on average. Works between other compounds, and the distance, are unchecked. About a fifth of the library was added after this comparison: most of its magnets, ordered alloys and semimetals, every crystal of over 24 atoms, and those with Pr, Nd or a noble gas.", "properties": {"work of separation": {"bar": "missed, with an error in a change of 1.18 J/m², against a bar of 0.45 and 1.44 for predicting no change", "least_change_taken_as_resolved": "1.45 J/m²"}, "contact potential": {"bar": "missed, with an error in a change of 0.41 eV, against a bar of 0.30 and 0.82 for predicting no change", "least_change_taken_as_resolved": "0.45 eV"}}}, "warnings": ["The 4f electrons of Dy are held in the core, as for a trivalent atom, by pslibrary's PAW files with an added f projector that was set by agreement with VASP.", "Nothing tests how far the two crystals would react in time, or whether this interface could be grown. Other faces, endings or oxygen contents can give very different values."], "caution": "Some of these results are doubtful; see the notes after them.", "substrate": {"formula": "Dy", "space_group": "P6_3/mmc", "lattice_lengths_A": [3.62, 3.62, 5.563], "face": "(0001)", "cells_in_the_ending": 1, "outer_planes_before_relaxing": "Dy, Dy at 2.8 Å", "bare_work_function_eV": 3.36}, "film": {"formula": "Mo", "space_group": "Im-3m", "lattice_lengths_A": [3.149, 3.149, 3.149], "face": "(110)", "cells_in_the_ending": 1, "outer_planes_before_relaxing": "Mo, Mo at 2.2 Å", "note": "The lattice lengths are the unstrained crystal's, and the bare levels the strained film's.", "bare_work_function_eV": 4.67}, "fit": "8 cells of Mo(110) on 5 of Dy(0001), with [001] along [1-100], in 56.7 Å² and 73 atoms; the film is strained by +1.6% and −0.4% in the plane and −0.4% along its normal", "values": {"work_of_separation_J_per_m2": 3.55, "shortest_distance_across_A": 2.8, "contact_potential_eV": 1.31}, "standard_errors": {}, "definitions": {"work_of_separation_J_per_m2": "The energy to part the interface into two relaxed slabs, with the film still strained.", "shortest_distance_across_A": "The shortest distance between an atom of the substrate and one of the film.", "contact_potential_eV": "The film's work function less the substrate's, on the bare faces that join."}, "search": ["the learned potential PET-MAD, with D3's dispersion, relaxed 32 placings, and has a work of separation of 3.48 J/m² for this one", "Dy ends, before relaxing and in one cell of its face, in Dy, Dy at 2.8 Å", "the potential has no spin, and was given Y in place of Dy"], "other_endings": [], "bonding": "shortest distance across 2.80 Å (Mo–Dy, the film's atom first); contacts within 1.17 times their covalent radii and 0.7 Å of both atoms' shortest: Mo–Dy 28.2 per nm² at 2.80–3.55 Å", "structure": {"cell_A": [[0.0, 6.27, 0.0], [-9.05, -3.135, 0.0], [0.0, 0.0, 38.4]], "symbols": "Dy Dy Dy Dy Dy Dy Dy Dy Dy Dy Dy Dy Dy Dy Dy Dy Dy Dy Dy Dy Dy Dy Dy Dy Dy Mo Mo Mo Mo Mo Mo Mo Mo Mo Mo Mo Mo Mo Mo Mo Mo Mo Mo Mo Mo Mo Mo Mo Mo Mo Mo Mo Mo Mo Mo Mo Mo Mo Mo Mo Mo Mo Mo Mo Mo Mo Mo Mo Mo Mo Mo Mo Mo", "substrate_atoms": 25, "positions_from_the_learned_potential_A": [[-5.43, 1.03, 6.75], [-7.24, 2.09, 9.49], [-5.43, 1.04, 12.35], [-7.24, 2.09, 15.21], [-5.4, 0.96, 18.15], [-1.81, 1.03, 6.75], [-3.62, 2.09, 9.49], [-1.81, 1.04, 12.35], [-3.62, 2.09, 15.19], [-1.83, 1.07, 18.11], [-3.62, 4.17, 6.75], [-5.43, -1.05, 9.49], [-3.62, 4.18, 12.35], [-5.43, -1.04, 15.2], [-3.6, 4.2, 18.11], [-7.24, -2.1, 6.75], [-9.05, -1.05, 9.49], [-7.24, -2.09, 12.35], [-9.04, -1.05, 15.2], [-7.23, -1.98, 18.16], [-9.05, 1.03, 6.75], [-1.81, 5.22, 9.49], [-0.0, 4.18, 12.35], [-1.81, 5.23, 15.19], [-0.03, 4.09, 18.15], [-0.43, 0.31, 31.65], [-0.42, 1.87, 29.55], [-0.42, 0.31, 27.33], [-0.42, 1.88, 25.14], [-0.45, 0.29, 22.9], [-0.38, 1.92, 20.68], [-7.21, 1.88, 31.65], [-7.21, 3.44, 29.55], [-7.21, 1.88, 27.33], [-7.21, 3.44, 25.12], [-7.21, 1.89, 22.9], [-7.21, 3.34, 20.79], [-2.69, 5.01, 31.65], [-2.68, 0.31, 29.55], [-2.69, 5.01, 27.33], [-2.69, 0.31, 25.13], [-2.71, 5.02, 22.9], [-2.76, 0.24, 20.74], [-0.43, 3.44, 31.65], [-0.42, 5.01, 29.55], [-0.42, 3.45, 27.33], [-0.42, 5.01, 25.12], [-0.4, 3.43, 22.91], [-0.48, 5.09, 20.76], [-7.21, -1.26, 31.65], [-7.21, 0.31, 29.55], [-7.21, -1.26, 27.33], [-7.21, 0.3, 25.14], [-7.21, -1.25, 22.91], [-7.22, 0.27, 20.7], [-4.95, 3.44, 31.65], [-4.95, -1.26, 29.55], [-4.95, 3.45, 27.33], [-4.95, -1.26, 25.14], [-4.92, 3.43, 22.9], [-4.99, -1.21, 20.69], [-2.69, 1.88, 31.65], [-2.68, 3.44, 29.55], [-2.69, 1.88, 27.33], [-2.68, 3.44, 25.13], [-2.66, 1.89, 22.91], [-2.61, 3.38, 20.74], [-4.95, 0.31, 31.65], [-4.95, 1.87, 29.55], [-4.95, 0.31, 27.33], [-4.95, 1.88, 25.12], [-4.97, 0.29, 22.91], [-4.9, 1.96, 20.76]], "relaxed_positions_A": [[-5.43, 1.03, 6.75], [-7.24, 2.09, 9.49], [-5.43, 1.04, 12.35], [-7.24, 2.07, 15.15], [-5.4, 0.97, 18.09], [-1.81, 1.03, 6.75], [-3.62, 2.09, 9.49], [-1.81, 1.04, 12.35], [-3.62, 2.08, 15.14], [-1.84, 1.11, 18.05], [-3.62, 4.17, 6.75], [-5.43, -1.05, 9.49], [-3.62, 4.18, 12.35], [-5.43, -1.05, 15.13], [-3.61, 4.23, 18.05], [-7.24, -2.1, 6.75], [-9.05, -1.05, 9.49], [-7.24, -2.09, 12.35], [-9.06, -1.05, 15.13], [-7.24, -1.91, 18.07], [-9.05, 1.03, 6.75], [-1.81, 5.22, 9.49], [0.0, 4.18, 12.35], [-1.8, 5.22, 15.14], [-0.04, 4.11, 18.09], [-0.43, 0.31, 31.53], [-0.42, 1.88, 29.43], [-0.42, 0.31, 27.21], [-0.42, 1.89, 25.01], [-0.43, 0.31, 22.79], [-0.38, 1.92, 20.58], [-7.21, 1.88, 31.53], [-7.21, 3.44, 29.43], [-7.21, 1.88, 27.21], [-7.21, 3.44, 25.0], [-7.21, 1.89, 22.8], [-7.21, 3.39, 20.69], [-2.69, 5.01, 31.53], [-2.69, 0.31, 29.43], [-2.69, 5.01, 27.21], [-2.69, 0.3, 25.0], [-2.7, 5.02, 22.79], [-2.74, 0.24, 20.63], [-0.43, 3.45, 31.53], [-0.42, 5.01, 29.43], [-0.42, 3.45, 27.21], [-0.43, 5.02, 25.0], [-0.42, 3.44, 22.8], [-0.46, 5.08, 20.68], [-7.21, -1.26, 31.53], [-7.21, 0.31, 29.43], [-7.21, -1.26, 27.21], [-7.21, 0.3, 25.01], [-7.21, -1.25, 22.8], [-7.21, 0.29, 20.58], [-4.95, 3.45, 31.53], [-4.95, -1.26, 29.43], [-4.95, 3.45, 27.21], [-4.95, -1.25, 25.01], [-4.94, 3.44, 22.79], [-5.0, -1.2, 20.58], [-2.69, 1.88, 31.53], [-2.69, 3.44, 29.43], [-2.69, 1.88, 27.21], [-2.68, 3.44, 25.0], [-2.68, 1.88, 22.8], [-2.62, 3.38, 20.62], [-4.95, 0.31, 31.53], [-4.95, 1.88, 29.43], [-4.95, 0.31, 27.21], [-4.95, 1.89, 25.0], [-4.95, 0.31, 22.8], [-4.91, 1.95, 20.67]], "largest_force_eV_per_A": 0.073}, "notes_on_the_results": {"known_limit": "Where our DFT code holds a lanthanide's 4f shell in the core, it uses pslibrary's PAW files with an added f projector. That projector was set by agreement with VASP, so a repeat in VASP isn't wholly independent. "}, "run_times": ["structure search with the learned potential PET-MAD and D3 (73 atoms): 88 s on 16 vCPUs (Intel Xeon).", "r²SCAN+rVV10 relaxation of a slab in our DFT code, 3 runs (25 to 73 atoms): 56 to 190 s each on 16 vCPUs (AMD EPYC, Intel Xeon).", "r²SCAN+rVV10 single point of a slab in our DFT code, 3 runs (25 to 73 atoms): 38 to 221 s each on 16 vCPUs (AMD EPYC)."]}